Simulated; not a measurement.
{"formula": "Au4Ga3Sn3", "space_group": "P3m1", "property": "Mössbauer parameters", "of": {"nucleus": "197Au"}, "method": {"name": "r²SCAN", "program": "dft", "known_error": "Those of linear gold(I) were 11 to 38% too small, and those of square-planar gold(III) up to 1.9 mm/s off, most of all where the measured one is near zero."}, "notes": ["Spin–orbit coupling is left out, which can move the gradients at and beside Au and Sn. In our tests it moved some heavy elements' by next to nothing, and Bi's in Bi₂Se₃ by over half.", "The line was fitted to shifts from −1.47 to +2.45 mm/s, so one outside that range may be further off."], "caution": "Some of these results are doubtful; see the notes after them.", "values": {"sites": {"Au1": {"isomer_shift_mm_per_s": null, "quadrupole_splitting_mm_per_s": -0.15, "Vzz_1e21_V_per_m2": -1.44, "asymmetry": 0, "Vzz_axis": "along c (along its bonds to Au and Ga)"}, "Au2": {"isomer_shift_mm_per_s": null, "quadrupole_splitting_mm_per_s": -0.19, "Vzz_1e21_V_per_m2": -1.79, "asymmetry": 0, "Vzz_axis": "along c (towards a neighbouring Ga)"}, "Au3": {"isomer_shift_mm_per_s": null, "quadrupole_splitting_mm_per_s": -0.46, "Vzz_1e21_V_per_m2": -4.33, "asymmetry": 0, "Vzz_axis": "along c (along its bonds to Au and Ga)"}, "Au4": {"isomer_shift_mm_per_s": null, "quadrupole_splitting_mm_per_s": -0.6, "Vzz_1e21_V_per_m2": -5.62, "asymmetry": 0, "Vzz_axis": "along c (along its bonds to Au and Sn)"}}}, "structure": {"cell": {"a": 4.367, "c": 13.01}, "sites": [["Au", "1a", 0, 0, 0], ["Au", "1a", 0, 0, 0.224], ["Au", "1b", "1/3", "2/3", 0.4887], ["Au", "1b", "1/3", "2/3", 0.7097], ["Ga", "1a", 0, 0, 0.4224], ["Ga", "1a", 0, 0, 0.7786], ["Ga", "1b", "1/3", "2/3", 0.2909], ["Sn", "1b", "1/3", "2/3", 0.9191], ["Sn", "1c", "2/3", "1/3", 0.1194], ["Sn", "1c", "2/3", "1/3", 0.5967]], "relaxed_in": "r²SCAN", "starting_structure": "a calculated one, made by putting other elements into a structure from the Materials Project or the Crystallography Open Database and relaxing it with the learned potential PET-OMat"}, "ground_state": {"method": "r²SCAN", "program": "dft", "energy_above_hull_meV_per_atom": 15, "magnetic_order": "none"}, "notes_on_the_results": {"notes": ["The parameters are for atoms at rest. Velocities are for the γ ray of 77.3 keV. The splitting has the sign of eQVzz, for the ground level's tabulated quadrupole moment Q of +547 mb (Stone, IAEA, INDC(NDS)-0833, 2021). A site's number counts its element's sites in the structure's order.", "At Au1 the isomer shift comes out as +3.35 mm/s.", "At Au1, a coarser mesh of k-points changes the quadrupole splitting by 0.01 mm/s.", "At Au2 the isomer shift comes out as +3.82 mm/s.", "At Au2, a coarser mesh of k-points changes the quadrupole splitting by 0.02 mm/s.", "At Au3 the isomer shift comes out as +3.76 mm/s.", "At Au3, a coarser mesh of k-points changes the quadrupole splitting by 0.02 mm/s.", "At Au4 the isomer shift comes out as +3.30 mm/s.", "By Löwdin's projections in the DFT code, Au2's d orbitals hold 9.55 electrons, and dxy + dx²−y² − (dxz + dyz)/2 − dz² is +0.01, with z along the axis of Vzz; Au3's d orbitals hold 9.55 electrons, and dxy + dx²−y² − (dxz + dyz)/2 − dz² is +0.01, with z along the axis of Vzz; Au4's d orbitals hold 9.57 electrons, and dxy + dx²−y² − (dxz + dyz)/2 − dz² is +0.02, with z along the axis of Vzz. These counts move charge from anions to cations, so they compare only between sites with like neighbours, and to about 0.03 electron. A positive imbalance makes Vzz more positive, but uneven p orbitals, which aren't counted, often outweigh it.", "The isomer shift is against a source in Pt, from the density at the nucleus by a straight line that is fitted to the measured shifts of 12 sites. It misses those by nearly a fifth of their range, so the shift isn't given as a value."]}, "run_times": {"this_property": ["r²SCAN single point with electric field gradients (10 atoms, 2,541 k-points): 2.8 min on 4 vCPUs (Intel Xeon).", "r²SCAN single point with electric field gradients on a coarser k-mesh as a check (10 atoms, 900 k-points): 2.3 min on 4 vCPUs (Intel Xeon).", "r²SCAN single point (10 atoms, 484 k-points): 36 s on 4 vCPUs (AMD EPYC).", "Together these used 23 vCPU-minutes."]}}